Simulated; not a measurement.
{"formula": "Pt2Ga2O7", "space_group": "Fd-3m", "property": "effective masses", "method": {"name": "r²SCAN without spin–orbit coupling or phonons, as the bare bands' conductivity masses, averaged over each edge's carriers at 300 K", "program": "The DFT code and BoltzTraP2 26.3.1"}, "notes": ["The distance to the next band is the least at one k-point, among the states within 0.1 eV of the edge.", "Spin–orbit coupling on its heavy atoms can change the masses markedly.", "The remaining notes are on the crystal's structure and ground state.", "In our tests on compounds of Rh, Ir, Pd, Pt or Au with oxygen or a halogen, the gap in r²SCAN was typically 30 to 50% narrower than HSE06's, which may itself be too wide."], "caution": "Some of these results are doubtful; see the notes after them.", "structure": {"origin_choice": 2, "cell": {"a": 9.664}, "sites": [["Pt", "16c", 0, 0, 0], ["Ga", "16d", 0.5, 0.5, 0.5], ["O", "8b", 0.375, 0.375, 0.375], ["O", "48f", 0.3523, 0.125, 0.125]], "relaxed_in": "r²SCAN", "starting_structure": "a calculated one from the Alexandria database"}, "values": {"electron_mass_mₑ": 0.96, "electron_density_of_states_mass_mₑ": 2.3, "effective_density_of_conduction_states_at_300_K_per_cm3": 8.5e+19, "conduction_bottom_at": "L", "distance_to_the_next_conduction_band_eV": 0.15, "hole_mass_mₑ": 3.4, "hole_density_of_states_mass_mₑ": 6.2, "effective_density_of_valence_states_at_300_K_per_cm3": 3.8e+20, "valence_top_at": "Γ", "distance_to_the_next_valence_band_eV": 0.0}, "ground_state": {"method": "r²SCAN", "program": "dft", "energy_above_hull_meV_per_atom": 107, "magnetic_order": "none"}, "notes_on_the_results": {"notes": ["Three bands meet at the valence top, to within 5 meV.", "HSE06 puts the conduction bottom at Γ, so the electrons' masses may differ from these.", "With spin–orbit coupling the valence top is at L, so the holes' masses may differ from these."], "on_the_method": {"known_error": "We have no test on bands as narrow as its holes', whose masses depend strongly on the functional, and whose real carriers often hop as small polarons."}}, "run_times": {"this_property": ["r²SCAN single point with band energies, 2 runs (22 atoms, 4×4×4 k-mesh): 13 s (bands at 16 k-points) and 16 s (bands at 28 k-points) on 4 vCPUs (AMD EPYC).", "r²SCAN single point with band energies, 4 runs (22 atoms, 4×4×4 k-mesh): from 9 s (bands at 88 k-points) to 19 s (bands at 320 k-points) on 16 vCPUs (AMD EPYC), summing to 62 s.", "BoltzTraP2, band interpolation and Boltzmann transport (22 atoms, 10 bands, 219 irreducible k-points): 16 s on 4 vCPUs (AMD EPYC).", "Together these used 20 vCPU-minutes."]}}